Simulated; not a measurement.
{"formula": "AgAuTe4", "space_group": "P2/c", "property": "the optical frequencies, with the atoms that move in each", "method": {"name": "lattice dynamics at Γ, starting from the crystal as relaxed in PBE0", "program": "our DFT code", "as_run": ["Our DFT code calculated the vibrations at Γ by perturbation theory in PBE0, for the relaxed crystal. The force constants come from a coarser k-mesh than usual, on which soft polar vibrations come out too soft."], "in_general": "The harmonic frequencies at the zone centre of the primitive cell are calculated in the ground state's own method and magnetic order, for a metal or an insulator. They leave out the longitudinal shift, anharmonicity and the rest of the zone, so they can't show that a crystal is stable. Against 15 or more crystals' measurements, r²SCAN's and HSE06's highest frequency was typically 2 or 3% off, more if soft. Our DFT code gives the force constants, or VASP the forces on displaced atoms, from which our own scripts take them. The scripts impose the crystal's symmetry and the acoustic sum rule, and find the modes."}, "caution": "Some of these results are doubtful; see the notes after them.", "values": {"lowest_optical_vibration_at_Γ_in_cm⁻¹": null, "highest_vibration_at_Γ_without_the_longitudinal_shift_in_cm⁻¹": null}, "structure": {"cell": {"a": 9.025, "b": 4.677, "c": 10.14, "beta": 123.73}, "sites": [["Ag", "2e", 0, 0.0463, 0.25], ["Au", "2b", 0.5, 0.5, 0], ["Te", "4g", 0.21, 0.4623, 0.2057], ["Te", "4g", 0.3058, 0.1194, 0.0419]], "relaxed_in": "PBE0", "starting_structure": "a measured one from the Crystallography Open Database"}, "notes_on_the_results": {"notes": ["Our DFT code calculated the vibrations at Γ by perturbation theory in PBE0, for the relaxed crystal. The force constants come from a coarser k-mesh than usual, on which soft polar vibrations come out too soft.", "This tool's values are printed only as calculated, and are too unsure to count as results. It has a soft vibration that may be polar, which may need a finer k-mesh than is used for a cell of this size.", "Optical vibrations at Γ in cm⁻¹, each with the element that has the largest share of its kinetic energy: 41 (86% Te), 45 (77% Ag), 47 (48% Te), 49 (82% Ag), 50 (52% Te), 53 (59% Ag), 54 (38% Ag), 58 (100% Te), 60 (70% Te), 63 (59% Te), 69 (56% Au), 73 (35% Te), 74 (51% Au), 90 (82% Te), 90 (83% Te), 100 (80% Te), 102 (97% Te), 103 (67% Te), 117 (99% Te), 118 (83% Te), 126 (99% Te), 135 (100% Te), 135 (50% Ag), 135 (86% Te), 145 (75% Te), 164 (62% Te), 168 (82% Te), 169 (99% Te), 171 (58% Te), 174 (100% Te), 177 (88% Te), 182 (56% Te), 182 (53% Au).", "Each element's frequency in cm⁻¹, if one of its atoms moved in every primitive cell, all in step, with the other atoms held, as a root mean square over sites and directions: Ag 79, Au 115 and Te 118. The root mean square of all the frequencies at Γ, with the three acoustic ones as zero, is 112 cm⁻¹."]}, "run_times": {"this_calculation": ["Our DFT code, PBE0 DFPT Γ-point phonons with their ground state (12 atoms, 12 k-points): 17 min on 16 vCPUs (AMD EPYC)."]}}